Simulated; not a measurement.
{"formula": "KInGe2Cl8", "space_group": "P-1", "property": "one free layer's structure and bands, and the energy to peel it off the crystal", "method": {"name": "r²SCAN+rVV10, with HSE06 for the gap that is marked so", "program": "dft", "known_error": "In our tests its exfoliation energies lay within the wide scatter of measurements for three crystals and 35% under the one measurement for a fourth, the gaps of 11 monolayers were on average a fifth narrower than tunnelling spectra give on a substrate (which itself narrows them), and the ionisation energies of three dichalcogenides were within 0.15 eV of the usual values on a substrate, so that with the narrow gaps their affinities came out 0.4 to 0.6 eV too large, while wide-gap BN's ionisation energy was 1.5 eV too small. Those tests were all without HSE06."}, "notes": ["Here k is in the reciprocal vectors of the layer's cell.", "The layer's values leave out spin–orbit coupling.", "The layer was relaxed with about 14 Å of vacuum between its images, keeping its symmetry, and wasn't tested for distortions or unstable vibrations. Its cell is converged to about 0.3% by its stress, with any steps made between relaxations in fixed cells.", "The space group and the ground state are the bulk crystal's, as are the sizes of the errors in the later notes, though their warnings about the method hold for the layer too.", "The remaining notes are on the crystal's structure and ground state.", "The gap of a halide in r²SCAN+rVV10 is typically 25 to 35% too narrow, by our tests."], "caution": "Some of these results are doubtful; see the notes after them.", "values": {"exfoliation_energy_meV_per_Å2": 15.0, "exfoliation_energy_meV_per_atom": 58, "layer_band_gap_eV": 3.69, "layer_gap_is_direct": null, "layer_least_direct_gap_eV": 3.7, "layer_least_direct_gap_at": "Γ", "layer_band_gap_hse06_eV": 4.35, "layer_ionisation_energy_eV": 7.15, "layer_electron_affinity_eV": 3.46, "layer_magnetic_order": "none", "layer_thickness_between_outermost_nuclei_Å": 5.46, "layer_strain_when_freed_percent": {"least": -2.9, "greatest": 3.7}, "layer_spacing_in_the_crystal_Å": 7.07, "shortest_contact_between_layers_Å": 3.25}, "structure": {"free_layer": {"layer_group_in_its_standard_setting": "p-1", "cell": {"a": 5.782, "b": 8.315, "gamma": 105.3}, "columns": ["element", "x", "y", "height_Å"], "atoms": [["K", 0.0, 0.0, 0.0], ["In", 0.0, 0.5, 0.0], ["Ge", 0.4779, 0.7251, -2.617], ["Ge", 0.5221, 0.2749, 2.617], ["Cl", 0.6934, 0.9923, -2.731], ["Cl", 0.8228, 0.6247, -2.074], ["Cl", 0.17, 0.3456, -1.549], ["Cl", 0.3708, 0.7603, -0.312], ["Cl", 0.6292, 0.2397, 0.312], ["Cl", 0.83, 0.6544, 1.549], ["Cl", 0.1772, 0.3753, 2.074], ["Cl", 0.3066, 0.0076, 2.731]], "relaxed_in": "r²SCAN+rVV10"}, "bulk_crystal": {"cell": {"a": 5.875, "b": 7.121, "c": 8.049, "alpha": 90.72, "beta": 102.9, "gamma": 96.45}, "sites": [["K", "1a", 0, 0, 0], ["In", "1b", 0, 0, 0.5], ["Ge", "2i", 0.4723, 0.6219, 0.2591], ["Cl", "2i", 0.212, 0.218, 0.3429], ["Cl", "2i", 0.1442, 0.7088, 0.3748], ["Cl", "2i", 0.2638, 0.6284, -0.0139], ["Cl", "2i", 0.3599, 0.0487, 0.7582]], "relaxed_in": "r²SCAN+rVV10", "starting_structure": "a calculated one from the Alexandria database"}}, "ground_state": {"method": "r²SCAN+rVV10", "program": "dft", "energy_above_hull_meV_per_atom": 47, "magnetic_order": "none"}, "notes_on_the_results": {"notes": ["The layer's gap comes out indirect, with its valence top at k = (0.5, 0) and its conduction bottom at Γ, but by under 0.1 eV, too little for the method to settle.", "In HSE06, by the DFT code, at the same positions and without spin–orbit coupling, the layer's gap is 4.35 eV, direct or nearly so. The crystal's gap in HSE06 is 3.91 eV.", "The shortest contact between the crystal's layers is Ge–Cl, which may be partly a chemical bond, unlike those in the van der Waals crystals of our tests.", "The remaining notes are on the crystal's structure and ground state.", "The crystal's relaxation moved far from the starting structure."]}, "run_times": {"this_property": ["r²SCAN+rVV10 single point, 8 runs (12 atoms): from 20 s (48 k-points) to 33 s (12 k-points, cell with vacuum) on 4 vCPUs (Intel Xeon), summing to 3.5 min.", "r²SCAN+rVV10 single point, 5 runs (12 atoms, 48 k-points): 7 to 10 s each on 16 vCPUs (Intel Xeon), summing to 43 s.", "r²SCAN+rVV10 relaxation in a fixed cell, 8 runs (12 atoms, 12 k-points, cell with vacuum): from 13 s (6 steps) to 21 s (10 steps) on 16 vCPUs (Intel Xeon), summing to 2.3 min.", "r²SCAN+rVV10 single point with band energies, 2 runs (12 atoms, 12 k-points, cell with vacuum): 17 s (bands at 66 k-points) and 27 s (bands at 60 k-points) on 16 vCPUs (Intel Xeon).", "HSE06 single point with band energies (12 atoms, 6 k-points, bands at 2 k-points, cell with vacuum): 13 s on 32 vCPUs (Intel Xeon).", "HSE06 single point with band energies (12 atoms, 24 k-points, bands at 4 k-points): 15 s on 16 vCPUs (Intel Xeon).", "Together these used 85 vCPU-minutes."]}}